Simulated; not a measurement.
{"material": "amorphous W₅₅Mo₄₀N₅", "nominal_atomic_percent": {"Mo": 40.0, "N": 5.0, "W": 55.0}, "how_its_cells_were_made": "The learned potential PET-MAD-S 1.6 cooled 6 melts of about 100 atoms (starting temperature 4500 K) at 98 to 300 K/ps, with its pressure corrected to DFT's, to 45% of their starting temperature, and then to 300 K in a few ps. VASP, in r²SCAN at one k-point, without spin, then relaxed each glass's atoms and volume at 0 K. Springs keep nitrogen atoms from pairing while a cell is hot, so a real melt might lose that nitrogen as gas. So fast a quench leaves more disorder than a real glass has, and the composition may really crystallise or unmix.", "cell": "Number 5 of 5. One cell's values scatter about the glass's.", "atoms_in_the_cell": {"Mo": 40, "N": 6, "W": 55}, "structure": {"method": "A learned potential's quench, relaxed in r²SCAN by VASP.", "cubic_cell_side_angstrom": 11.672, "positions_angstrom": {"Mo": [[8.25, 6.41, 5.72], [0.65, 11.0, 2.04], [5.63, 11.06, 11.47], [2.75, 6.23, 6.11], [4.01, 10.62, 1.78], [10.61, 1.34, 2.19], [2.98, 9.13, 6.57], [0.6, 9.56, 8.62], [11.18, 9.68, 11.65], [11.47, 8.7, 2.94], [5.15, 7.63, 2.27], [3.62, 1.19, 10.97], [5.37, 4.7, 1.59], [7.38, 3.92, 11.37], [6.98, 8.97, 0.63], [6.57, 1.54, 10.38], [5.25, 1.98, 1.33], [10.18, 9.98, 7.09], [6.79, 4.29, 8.88], [7.46, 6.34, 1.24], [7.44, 8.39, 3.56], [7.84, 1.23, 1.34], [0.72, 3.75, 1.75], [11.14, 6.96, 10.18], [5.43, 7.5, 5.46], [4.03, 7.63, 8.61], [0.31, 4.3, 10.87], [10.08, 7.16, 7.78], [10.75, 3.72, 3.42], [2.29, 1.2, 1.77], [4.23, 8.67, 11.44], [4.9, 9.87, 4.52], [7.12, 2.52, 6.79], [6.3, 6.72, 8.09], [4.83, 3.78, 10.62], [1.49, 1.51, 4.38], [2.47, 5.83, 10.28], [2.01, 10.56, 4.19], [1.29, 7.18, 7.99], [2.33, 3.21, 9.57]], "N": [[5.33, 3.45, 7.39], [4.99, 0.38, 9.68], [7.99, 7.8, 8.69], [8.99, 9.73, 0.49], [7.84, 0.72, 6.09], [2.18, 10.64, 7.77]], "W": [[9.83, 5.05, 0.58], [8.04, 10.63, 5.1], [4.09, 5.52, 4.06], [9.33, 9.15, 9.51], [9.21, 10.49, 2.39], [9.78, 6.22, 3.12], [9.75, 8.43, 4.8], [9.81, 2.33, 11.48], [8.65, 2.09, 9.13], [4.13, 2.87, 5.58], [4.5, 1.8, 8.27], [5.87, 0.52, 5.65], [7.76, 8.65, 6.81], [3.82, 10.44, 9.21], [6.06, 4.89, 6.0], [0.67, 1.55, 11.38], [0.36, 6.71, 0.91], [6.48, 11.29, 2.83], [1.78, 0.63, 8.94], [0.57, 8.44, 5.63], [4.0, 4.88, 8.13], [11.32, 2.44, 8.7], [2.1, 8.71, 1.56], [10.83, 11.21, 4.52], [1.57, 4.16, 4.94], [1.85, 8.24, 10.6], [10.68, 0.02, 9.45], [1.09, 6.28, 3.48], [5.38, 6.4, 10.83], [3.03, 6.15, 1.29], [8.47, 11.25, 10.99], [2.98, 8.11, 3.94], [9.65, 4.65, 9.62], [1.96, 2.6, 7.05], [4.05, 0.79, 3.71], [9.67, 0.99, 6.85], [8.09, 6.64, 10.34], [8.63, 4.0, 4.78], [9.58, 7.82, 0.9], [6.47, 9.11, 9.57], [6.82, 5.71, 3.61], [1.85, 10.81, 11.21], [5.5, 9.92, 7.14], [7.83, 11.26, 8.12], [6.09, 2.86, 3.8], [9.28, 4.21, 7.19], [3.28, 3.39, 2.98], [3.33, 0.17, 6.39], [0.45, 4.8, 7.95], [2.81, 3.56, 0.42], [11.14, 5.85, 5.63], [8.1, 3.66, 2.2], [11.13, 2.76, 5.83], [8.64, 1.37, 4.11], [0.56, 0.07, 6.64]]}}, "density": {"method": "The volume that VASP's r²SCAN gave after the learned potential's quench.", "known_error": "Against 31 measured amorphous metals it was 3% high on average, and its root-mean-square error in a change was 9%.", "g_per_cm3": 14.7}, "resistivity": {"method": "Calculated by the Kubo–Greenwood formula, in r²SCAN without spin, by our plane-wave PAW DFT code, at 500 eV on a shifted 3×3×3 mesh. The formula's delta function is broadened to a half-width of 0.1 eV at 1/e of its height. The conductivity is averaged over the axes. The structure is VASP's relaxed one, with no thermal motion, so the temperature enters only by the Fermi function. Spin–orbit coupling, localisation beyond the cell, and a real sample's impurities, voids and surfaces are left out.", "known_error": "It narrowly missed our bar on 93 measured amorphous metals with under 40% of Mn, Fe and Co. It was about 10% low on average, and the root-mean-square error of the logarithm was 26% (32% among films), against 53% for one constant. By a split made afterwards, the 71 that are based on transition metals give 21% against 28%, with 83% of clearly different pairs in the right order, where our bar is 85%. All ten that measure over 300 µΩ cm came out at 0.4 to 0.7 of that. Only one of the 93 held nitrogen, and none was a boride or phosphide of an early transition metal.", "at_300_k_microohm_cm": 137.0, "at_other_broadenings_microohm_cm": {"0.05 eV": 139.0, "0.2 eV": 135.0, "0.4 eV": 127.0}, "notes_on_the_results": {"cautions": ["Among the checked alloys that were calculated at 100 to 200 µΩ cm, one constant did as well as this method (22%), so a small difference from another such alloy may not be real."]}}, "density_of_states": {"method": "Our sums over the same levels, in r²SCAN without spin, by our plane-wave PAW DFT code, each broadened by exp(−x²/s²) with s = 0.15 eV, and counting both spins.", "known_error": "It wasn't checked against measurements. A measured Sommerfeld coefficient is larger than the bare one, by the electrons' coupling to vibrations and spins.", "at_the_fermi_level_per_ev_and_atom": 0.69}, "run_times": ["r²SCAN ground state and Kubo–Greenwood sums in our DFT code (101 atoms): 308 s on 16 vCPUs (AMD EPYC)."]}